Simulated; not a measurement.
{"fragment": "Ru(Me-amd)", "formula": "RuC4H9N2", "abbreviations": {"Me-amd": "N,N'-dimethylacetamidinate, C4H9N2"}, "face": "Ru(0001)", "about": "Part of a network of reactions for the thermal atomic layer deposition of Ru on itself. The slab was cut from the crystal at rev-vdW-DF2's lattice (a = 2.711, c = 4.276 Å), and is 6.4 Å thick, with its lowest 50% of atoms held. In rev-vdW-DF2's tests of this slab with Cl, CO and an adatom, a finer k-mesh than the energies' moved an energy of adsorption by up to 0.01 eV (0.5%), a wider cell (where the site was the same) by 0.01 eV (0.6%), and more held layers by 0.07 eV (3.3%), where the percentages are of those energies' mean size.", "method": "Plane-wave PAW DFT. rev-vdW-DF2 made the structures and vibrations, from starts that learned potentials proposed, and r²SCAN+rVV10, optB88-vdW and RPBE are single points on those structures. optB88-vdW is close kin to rev-vdW-DF2, so their agreement shows little, and RPBE has no dispersion, so it binds large fragments too weakly. A star marks what is adsorbed. Each fragment is alone in its cell on a clean face, where a film that grows is crowded and rough. Energies are electronic, with no zero-point energy unless they say so. The slab is Ru64, with its lowest 32 atoms held, in a cell of 1.02 nm² by 25 Å, with a dipole correction. Its k-mesh is 2×2 shifted for structures and 3×3 shifted for energies, which are extrapolated from a Gaussian smearing of 0.2 eV. Each energy had a search for lower electronic states. rev-vdW-DF2's also tested for a magnet, and the other methods have spin only where it found one. Free molecules and solids were relaxed in rev-vdW-DF2 too, in cells and meshes of their own, and each method has one cutoff for them and the slab. Atoms count as bonded within 1.22 times the sum of their covalent radii plus 0.1 Å, and hollows of different stacking aren't told apart. Wavenumbers are with the slab held still, so by the reduced mass the stretch of a bond to one of its atoms is too low, by up to about half where that atom is much the lighter.", "search": "The learned potential PET-MAD relaxed 64 starts, which were made by docking it at random sites. It then tried 32 changes to the lowest. Another learned potential relaxed 96 more starts. DFT relaxed 5 of the proposed structures.", "known_errors": ["Against 9 binding energies of H, O and small molecules on Ru, Rh and Ir, derived from measurements, the mean absolute error was 0.33 eV (29% of the mean size) in rev-vdW-DF2, 0.49 (43%) in r²SCAN+rVV10, 0.33 (29%) in optB88-vdW and 0.29 (25%) in RPBE. In rev-vdW-DF2, all of them were too strong. RPBE's error is mostly that of NH₃ and two alkanes, which it binds too weakly or not at all. In rev-vdW-DF2, 7 differences between them of over 0.2 eV (0.61 on average) were 25% off, and 100% had the right sign. So rev-vdW-DF2 missed our pass mark (0.2 eV and 25%, with differences under 50% off and 85% right in sign). Trends between faces are barely tested. No measured case had a halogen, a precursor or a large ligand, or was on Mo or a compound.", "In all 26 whole reactions that were checked against tabulated enthalpies (of metal halides, carbonyls and RuO₄), all four methods put the way from the gaseous precursor to the film too far uphill, by a mean 1.6 to 1.9 eV a molecule (47% to 57% of the mean size). Their spread doesn't show this error, and how it's shared among the steps is unknown.", "A random 75 early fragments were searched again, about three times as hard and from another seed. In rev-vdW-DF2 that found a state over 0.1 eV lower (3% of a mean formation energy) in 6 of them, by at most 0.8 eV. The larger ones among them had had about 50 to 65 starts on PET-MAD, where later ones have 112."], "first_starts_that_became_something_else_on_PET-MAD": {"RuH(CH3NC(CH3)NCH2)*": 2, "Ru(CH3NC(CH3)NCH2)* + H*": 1}, "formation_energy_eV": {"reaction": "Ru(solid) + 4 CH4(g) + 2 NH3(g) → Ru(Me-amd)* + 6.5 H2(g)", "rev-vdW-DF2": 4.09, "r²SCAN+rVV10": 4.46, "optB88-vdW": 3.93, "RPBE": 6.34, "range": "2.41 eV, 51% of their mean size (0.53 eV without RPBE)", "signs": "agree"}, "in_rev-vdW-DF2": {"bonded": "Ru to 3 Ru; N to 1 Ru (×2)", "bonds_to_the_slab_Å": {"Ru1–Ru(s)": [2.33, 2.35, 2.6], "N6–Ru(s)": [2.17], "N12–Ru(s)": [2.12]}, "own_bonds_Å": {"Ru1–N6": 2.1, "C2–N6": 1.48, "N6–C7": 1.4, "C7–C8": 1.51, "C7–N12": 1.32, "N12–C13": 1.47}, "bader_charge_e": -0.24, "bader_charges_e": {"Ru1": 0.13, "C2": 0.29, "N6": -1.03, "C7": 0.94, "C8": 0.02, "N12": -1.09, "C13": 0.31}, "work_function_eV": {"clean": 5.3, "with_it": 3.64}, "d_band_centre_of_the_bonded_atoms_when_clean_eV": -1.46, "largest_move_of_a_slab_atom_Å": 0.18, "wavenumbers_cm-1": "53 86 98 106 137 143 172 205 211 232 245 260 268 365 399 439 506 523 610 785 934 993 1006 1071 1077 1091 1099 1122 1257 1351 1363 1385 1399 1410 1417 1425 1439 1456 1502 2875 2891 2933 2951 2965 2979 2990 3004 3083", "poses_and_their_eV_above_it_on_the_structures_mesh": [["Ru to 3 Ru; N to 1 Ru (×2)", 0.0], ["Ru to 3 Ru", 0.12], ["Ru to 3 Ru; N to 1 Ru", 0.17], ["Ru to 3 Ru; N to 2 Ru; C to 1 Ru; N to 1 Ru", 0.19]], "structure_Å": "Ru1 0.00 0.00 1.77; C2 -2.69 -0.39 3.03; H3 -2.39 -0.22 4.08; H4 -2.80 0.59 2.54; H5 -3.67 -0.89 3.00; N6 -1.67 -1.17 2.28; C7 -1.28 -2.38 2.86; C8 -1.78 -2.69 4.25; H9 -2.87 -2.56 4.29; H10 -1.34 -2.02 5.01; H11 -1.56 -3.72 4.53; N12 -0.54 -3.22 2.18; C13 0.09 -4.33 2.91; H14 0.98 -4.66 2.34; H15 -0.60 -5.20 2.98; H16 0.42 -4.03 3.91; Ru(s) 1.20 -1.00 0.04; Ru(s) -0.31 1.59 0.06; Ru(s) -1.76 -0.98 0.12; Ru(s) -0.32 -3.29 0.08"}, "run_times": ["a search for a fragment's poses with the learned potential PET-MAD (80 atoms): 421 s on 16 vCPUs (AMD EPYC).", "relaxations with a learned potential, and not DFT (80 atoms): 22 s on one shared H100.", "rev-vdW-DF2 relaxation of a slab, 6 runs (64 to 80 atoms): 29 to 388 s each on 16 vCPUs (AMD EPYC).", "rev-vdW-DF2 single point on a slab, with a search for lower electronic states, 3 runs (64 to 80 atoms): 18 to 319 s each on 16 vCPUs (AMD EPYC).", "r²SCAN+rVV10 single point on a slab, with a search for lower electronic states, 2 runs (64 to 80 atoms): 115 to 143 s each on 16 vCPUs (AMD EPYC).", "optB88-vdW single point on a slab, with a search for lower electronic states, 2 runs (64 to 80 atoms): 35 to 44 s each on 16 vCPUs (AMD EPYC).", "RPBE single point on a slab, with a search for lower electronic states, 2 runs (64 to 80 atoms): 31 to 40 s each on 16 vCPUs (AMD EPYC).", "rev-vdW-DF2 force constants of an adsorbate by finite differences in the DFT code, 3 runs (80 atoms): 419 to 445 s each on 16 vCPUs (AMD EPYC)."]}